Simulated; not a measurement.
{"subject": "Segregation of N to the coincidence interface of Mo(110) with O-terminated α-quartz SiO2(0001)", "series": ["Guests at the coincidence interface of Mo(110) with O-terminated α-quartz SiO2(0001), in which the guest changes", "N at the interfaces of Mo (bcc), in which the other material or the faces that meet changes"], "method": "Plane-wave PAW r²SCAN, at a cutoff of 540 eV, with no spin–orbit coupling, zero-point energy or entropy. The periodic cell has 203 sites and one guest for every 1.19 nm² of the interface, 9.5 Å from its images. Its size is fixed, and its second interface, whose atoms are held, is 12.6 Å away across the Mo. The learned potential PET-MAD proposed forms at the interface from 114 starts. r²SCAN relaxed 8 of those forms, mostly the likeliest to be lowest. The perfect crystal, in a cell of 128 sites, was searched likewise. The starts had the guest both on sites and in holes, and an atom that it replaces goes to the perfect crystal. A guest beside a vacancy wasn't tried, and a large one may lie lower there. Nor was it tried on the sites of the SiO2 or inside that, where it may lie lower. Relaxations ran to 0.015 eV/Å, looser than the program's default, on 3 k-points with a Gaussian smearing of 0.25 eV. Each energy is a single point on 20 k-points, at a smearing of 0.15 eV, with a search for lower electronic states, extrapolated to no smearing. In those the program solves a few k-points and interpolates to the rest, which isn't its default, and the search's trials take a coarser mesh. The other cells' meshes are about as dense. The other methods are such single points on r²SCAN's lowest structures, scaled to their own volume of Mo: PBEsol (510 eV, lengths × 0.9932) and RPBE (510 eV, lengths × 1.008). Neighbours are an element's atoms up to 1.25 times as far as its nearest. A segregation energy is a form's energy less that of the guest's lowest form in the perfect crystal, so a negative one means that the interface binds it. Whether the guest would dissolve or precipitate isn't tested.", "known_errors": "In our tests on 6 cases at interfaces, twice the area moved the lowest segregation energy by 0.04 eV on average (8% of the mean size, and at most 0.11 eV), and the change in the work of separation by 0.07 eV on average (8% of the mean size, and at most 0.18 eV). Harder searches on other potentials found a form over 0.05 eV lower, in the bulk or at the interface, in none of 20 random cases, and on the faces in 4 of 20. None of those tests had a compound wire or SiO2. ", "lab_check": "Too few measurements could be compared to pass or fail our segregation energies at interfaces. Against the only one, a loosely measured enthalpy at Al's interface with Al₂O₃, r²SCAN bound the guest too weakly, by 57% of the measured size.", "clean_interface": {"method": "r²SCAN", "surface_cells_of_wire_and_partner": [17, 6], "angle_between_their_shortest_lattice_vectors_deg": 4.7, "wire_strain_percent": 0, "partner_principal_strains_percent": [-0.9, -4.3], "wire_thickness_A": 12.6, "partner_thickness_A": 11.2, "wire_atoms_in_a_full_layer": 17, "wire_atoms_added_at_the_interface": -1, "wires_outer_layers": [{"atoms": 16, "spacing_from_the_partners_first_layer_A": 1.59}], "pairs_across_the_interface": {"Mo-O": {"shortest_A": 2.06, "within_2.64_A": {"pairs_per_nm2": 23.5, "mean_A": 2.2}}, "Mo-Si": {"shortest_A": 2.78, "within_3.18_A": {"pairs_per_nm2": 8.4, "mean_A": 3.01}}}, "parted_face": "The faces keep the interface's own arrangement or number of atoms, so they aren't both perfect.", "work_of_adhesion_against_a_perfect_face_J_m2": 6.02, "work_of_parting_one_layer_within_the_wire_J_m2": 5.9, "bonds_that_the_partners_bare_face_formed_A": {"O-O": [1.44, 1.45, 1.61, 1.62]}, "partner": "Every layer of it has distorted, by 0.21 to 0.85 Å.", "found_by": "learned potentials' searches over translations and the number of the wire's atoms, with the lowest forms relaxed in r²SCAN. The orientation and termination were chosen, and the interface was kept sharp."}, "in_the_perfect_crystal": [{"form": "interstitial", "r²SCAN": {"nearest_site_of_the_clean_cell_A": 1.58, "guest_to_neighbours_A": {"Mo": [1.93, 1.93, 2.19, 2.19, 2.19, 2.19]}, "guest_Voronoi_volume_A3": 9.2, "largest_move_of_the_host_A": 0.35, "guest_Bader_charge_e": -1.54}}, {"form": "in place of Mo", "r²SCAN": {"site_without_the_guest": {"neighbours": "14 Mo at a mean 2.91 Å", "Voronoi_volume_A3": 15.6}, "guest_off_that_site_A": 1.37, "guest_to_neighbours_A": {"Mo": [2.03, 2.12, 2.12, 2.12, 2.12]}, "guest_Voronoi_volume_A3": 12.8, "largest_move_of_the_host_A": 0.25, "guest_Bader_charge_e": -1.41, "above_the_lowest_eV": 1.05}}], "at_the_interface": [{"form": "interstitial, 0.9 Å from the plane", "such_places_per_nm2": 0.84, "r²SCAN": {"nearest_site_of_the_clean_cell_A": 1.66, "guest_to_neighbours_A": {"Mo": [1.94, 1.99, 2.05, 2.07, 2.33], "O": [2.53]}, "guest_Voronoi_volume_A3": 10.5, "largest_move_of_the_host_A": 0.68, "guest_Bader_charge_e": -1.44, "segregation_energy_eV": -1.7}}, {"form": "in place of Mo, 1.6 Å from the plane (the tightest site)", "such_places_per_nm2": 0.84, "r²SCAN": {"site_without_the_guest": {"neighbours": "3 O at a mean 2.34 Å, 7 Mo at a mean 2.78 Å and 1 Si at a mean 2.90 Å", "Voronoi_volume_A3": 14.2}, "guest_off_that_site_A": 1.17, "guest_to_neighbours_A": {"Mo": [1.98, 2.08, 2.09, 2.1, 2.28]}, "guest_Voronoi_volume_A3": 12.1, "largest_move_of_the_host_A": 0.18, "guest_Bader_charge_e": -1.4, "segregation_energy_eV": -1.61}}, {"form": "interstitial, 0.2 Å from the plane, towards the SiO2", "such_places_per_nm2": 0.84, "r²SCAN": {"nearest_site_of_the_clean_cell_A": 1.83, "guest_to_neighbours_A": {"Mo": [1.95, 1.97, 1.98]}, "guest_Voronoi_volume_A3": 14.1, "largest_move_of_the_host_A": 0.63, "guest_Bader_charge_e": -1.2, "segregation_energy_eV": -1.5}}, {"form": "interstitial, 1.6 Å from the plane", "such_places_per_nm2": 0.84, "r²SCAN": {"nearest_site_of_the_clean_cell_A": 1.87, "guest_to_neighbours_A": {"Mo": [1.99, 2.07, 2.08, 2.16, 2.34]}, "guest_Voronoi_volume_A3": 13.7, "largest_move_of_the_host_A": 0.29, "guest_Bader_charge_e": -1.41, "segregation_energy_eV": -1.39}}, {"form": "interstitial, 1.6 Å from the plane", "such_places_per_nm2": 0.84, "r²SCAN": {"nearest_site_of_the_clean_cell_A": 1.86, "guest_to_neighbours_A": {"Mo": [2.01, 2.06, 2.1, 2.13, 2.4]}, "guest_Voronoi_volume_A3": 13.8, "largest_move_of_the_host_A": 0.28, "guest_Bader_charge_e": -1.4, "segregation_energy_eV": -1.32}}, {"form": "interstitial, 1.8 Å from the plane", "such_places_per_nm2": 0.84, "r²SCAN": {"nearest_site_of_the_clean_cell_A": 1.51, "guest_to_neighbours_A": {"Mo": [1.88, 1.97, 2.08, 2.13]}, "guest_Voronoi_volume_A3": 13.1, "largest_move_of_the_host_A": 0.67, "guest_Bader_charge_e": -1.43, "segregation_energy_eV": -1.25}}], "lowest_form": {"segregation_energy_eV": {"r²SCAN": -1.7, "PBEsol": -1.53, "RPBE": -1.53}, "agreement": "The methods agree on the sign. In r²SCAN, PBEsol and RPBE the interface binds the guest. They span 0.17 eV, or 10% of the largest."}, "cohesion": {"method": "The cell is parted between its two materials by 13 Å of vacuum, with a dipole correction, and relaxed. The change in the work of separation is the guest's energy on the faces less that in its lowest form at the interface (Rice and Wang's measure), so a positive one strengthens it and a negative one embrittles it. This is ideal brittle parting, with no plasticity, and it matters only as far as the guest gathers there. r²SCAN relaxed 5 of the potential's forms on the faces. The two materials stay joined at the cell's second interface.", "lab_check": "This sort missed its lab check, of the sign of a guest's effect on adhesion. With the guest in the lowest form that counted on either face, r²SCAN (in some cases r²SCAN+rVV10) had the right sign in 12 of 13 cases where it lowers a measured adhesion, and in 6 of 11 where it raises one (3 of 11 before we found values on oxides' faces unsound, and stopped counting them). With the guest kept on the wire's face those were 9 of 13 and 9 of 11. Most of the measurements are loose, and a bare face can be far more reactive than a real one.", "doubts": ["The bare oxygen-rich face is far more reactive than a real one, and the lowest way of pairing its oxygens wasn't searched for.", "Some of these results are doubtful; see the notes after them."], "with_the_guest_on_the_face_of_the_wire": {"form": "added, 1.1 Å beyond the outermost plane of the face of Mo", "r²SCAN": {"guest_to_neighbours_A": {"Mo": [1.93, 1.94, 2.11]}, "largest_move_of_the_host_A": 0.12, "guest_Bader_charge_e": -1.3, "change_in_work_function_eV": 0.11, "segregation_energy_eV": -3.05}, "change_in_work_of_separation_eV_per_guest": {"r²SCAN": -1.35, "PBEsol": -1.33, "RPBE": -1.46}, "at_this_coverage": {"r²SCAN": {"J_m2": -0.18, "percent_of_the_clean_work": -3.0}}, "agreement": "The methods agree on the sign. In r²SCAN, PBEsol and RPBE it lowers the work of this parting, which may not be the easiest. They span 0.13 eV, or 9% of the largest."}, "with_the_guest_on_the_face_of_the_other_material": "No value is given. That parting may be the easier one.", "notes_on_the_results": {"doubts": ["In r²SCAN, PBEsol and RPBE, on the faces, the cell without the guest is magnetic, and the guest can change its moments.", "The clean Mo parts more easily within itself, so this isn't where the joint would break, and its own atoms may also gain by staying on the other face.", "So its faces are metastable, and the value of a guest that disturbs them is unsure by up to about 4.3 eV."]}}, "structure": {"about": "The lowest form at the interface, relaxed in r²SCAN, in Å, from the guest outwards. The interface is normal to z.", "cell": [[-5.457, 7.718, 0.0], [-11.824, -5.145, 0.0], [0.071, -0.825, 23.797]], "atoms": "N 0.00 0.00 0.00; Mo -1.04 -1.58 0.42; Mo 1.20 1.52 0.47; Mo 0.15 0.00 -2.04; Mo -1.71 1.17 -0.11; Mo 1.96 -1.27 0.00; O 1.54 -0.65 1.91; O -0.16 -2.71 1.99; Mo -2.61 -0.02 -2.13; Mo -0.76 2.58 -2.07; Si 0.81 -1.70 2.87; Mo 1.02 -2.58 -2.10; O -2.56 -1.53 1.85; O -2.82 1.25 1.77; Mo 2.87 0.01 -2.11; Mo 0.08 3.61 0.35; Mo -1.68 -2.59 -1.95; O 2.78 1.69 1.72; Mo 1.94 2.57 -2.00; Mo -3.63 -1.20 0.08; Mo 0.33 -3.81 0.26; O -0.77 1.51 3.49; Mo 3.92 1.13 0.03; O -0.15 -1.00 3.97; Si -2.03 2.26 2.77; O -1.52 3.51 1.85; Mo -4.32 1.25 0.18; Mo -0.78 -1.31 -4.29; Mo 1.05 1.28 -4.31; Mo 2.78 -3.77 0.10; Si -0.56 0.40 4.65; Mo -1.68 1.27 -4.30; Mo -3.51 2.56 -2.05; Mo 4.63 -1.32 -0.02; O 1.97 -2.49 3.66; Mo 1.96 -1.30 -4.31; Mo 2.90 4.05 -0.02; Mo 3.78 -2.60 -2.07; Si -3.75 -2.18 2.76; Si 3.51 2.75 2.72; Mo -4.41 -2.60 -2.03; Mo -0.75 -5.14 -2.06; O 2.45 3.34 3.76; O -4.88 -2.32 1.55; Mo 1.04 5.13 -2.04; O -3.03 2.71 3.97; Mo -3.49 -1.32 -4.30; Mo -5.32 0.00 -2.10; Mo 4.71 2.58 -2.05; Mo 0.15 3.85 -4.29; Mo 0.14 -3.88 -4.29; O -1.93 0.17 5.47; O 0.57 0.86 5.71; O 3.02 0.43 5.01; Mo 3.78 1.28 -4.30; O -3.25 -3.56 3.38; O 4.13 3.87 1.75; Mo 5.66 -0.05 -2.08; O -4.29 -1.38 4.04; O 4.92 -0.64 3.59; O 4.65 1.95 3.53; Mo -4.40 1.27 -4.30; O 5.71 -2.20 1.54; Mo -2.58 -3.87 -4.28; Mo -2.59 3.85 -4.32; Si 2.13 -3.64 4.76; O -5.75 2.27 1.54; Si 4.52 0.64 4.47; Mo -6.26 -1.28 0.15; Mo 2.88 3.85 -4.29; Mo 6.34 1.22 0.23; Mo 4.69 -1.29 -4.30; Mo -3.47 -5.14 -1.97; Mo 0.13 -0.01 -6.54; O 0.38 4.07 5.11; Si 2.05 0.59 6.28; O -1.75 -3.08 5.62; Mo 3.79 5.14 -2.10; Si 1.84 4.55 4.62; O -5.85 0.45 3.32; Si -2.60 -4.13 4.74; O 0.79 -3.75 5.62; Si 6.17 -1.15 2.71; O -1.59 -5.25 4.16; Mo -2.57 -0.01 -6.52; Mo -0.74 2.55 -6.54; Si -5.31 -0.29 4.64; Mo 1.04 -2.57 -6.51; Mo 2.87 -0.01 -6.53; O 6.89 0.02 1.83; Mo -7.07 1.29 0.04; Mo -1.67 -2.61 -6.50; Si -3.10 0.47 6.52; Mo 1.96 2.55 -6.53; O -4.49 0.61 5.71; Si -0.43 -3.27 6.55; O 3.34 -3.26 5.75; Si -6.72 1.69 2.78; O 2.16 -0.74 7.19; O -0.15 -1.87 7.31; Mo -6.21 -1.30 -4.28; Si -0.63 4.35 6.32; Mo 7.64 -1.24 0.20; O 2.47 1.86 7.19; Mo -3.48 2.56 -6.53; Mo 6.52 1.27 -4.28; O 5.48 0.88 5.72; Mo 3.80 -2.60 -6.53; O -2.82 1.86 7.31; O -0.53 3.15 7.40; O 2.76 4.90 5.90; Mo -4.39 -2.58 -6.50; O -3.17 -0.73 7.61; O -3.76 -4.69 5.71; O 7.21 -1.84 3.72; Mo 1.05 5.13 -6.51; O -8.03 1.42 1.86; Mo -5.31 -0.01 -6.52; Mo 4.69 2.55 -6.51; Mo -7.13 1.29 -4.30; Si 1.14 -1.48 8.22; O -6.58 -0.93 5.42; Mo 5.60 -0.02 -6.50; Mo 7.44 -1.30 -4.28; Si -1.61 2.32 8.29; Mo -0.79 -1.29 -8.73; O -0.62 -4.39 7.67; O 5.19 -1.96 7.00; Mo 1.08 1.26 -8.82; O -4.83 -2.64 7.09; Mo -3.49 -5.16 -6.51; Mo 1.99 -1.34 -8.73; O -1.02 1.00 8.96; Mo -1.71 1.29 -8.83; Mo 3.79 5.11 -6.50; Si 4.22 4.76 6.55; Mo -6.21 2.55 -6.50; Si 3.22 2.59 8.41; Si -4.01 -1.92 8.29; O 1.69 -2.83 8.90; Mo -3.44 -1.32 -8.75; O 0.90 -0.49 9.45; Si 6.81 0.99 6.60; Mo 0.16 3.82 -8.76; Mo 0.15 -3.90 -8.75; O 4.12 3.78 7.82; Mo 3.76 1.28 -8.77; Mo -4.37 1.25 -8.78; Mo -2.59 -3.88 -8.72; Mo -2.60 3.87 -8.72; O -3.09 -3.03 8.98; Mo 2.86 3.85 -8.76; Mo 4.68 -1.29 -8.77; O -7.08 1.03 7.08; Si -1.08 -5.78 8.29; Si 5.80 -1.25 8.31; Si -0.22 0.38 10.20; O 2.14 3.11 9.50; O 4.23 1.61 9.18; O -2.00 3.24 9.53; O 6.62 0.07 7.90; O 4.58 -0.93 9.33; O -5.30 1.26 9.09; O -4.97 -1.29 9.44; Mo -6.20 -1.30 -8.71; Mo 0.13 -0.19 -10.86; Mo 6.54 1.26 -8.75; Si 2.36 -3.53 10.19; Si 4.24 0.38 10.22; O -2.28 -5.52 9.33; Mo 0.95 -2.62 -10.82; Si -2.65 -4.13 10.08; Si 1.57 4.45 10.19; Mo -0.85 2.71 -10.87; O -1.04 -0.61 11.21; O 0.42 1.47 11.24; Si -5.00 0.14 10.21; Mo -1.62 -2.66 -10.96; Mo -7.16 1.28 -8.77; Mo 2.71 -0.11 -11.08; Mo -2.62 0.08 -11.11; O 2.86 0.32 11.08; Mo 7.45 -1.30 -8.69; O -1.40 -3.52 10.89; Mo 1.96 2.39 -11.11; O 6.88 -2.20 9.02; O -3.61 0.41 11.03; O 0.24 4.25 11.08; O 3.04 -2.45 11.22; Mo -3.43 2.59 -11.14; Mo 3.96 -2.57 -10.98; Mo -4.35 -2.58 -10.89; Mo -5.28 -0.10 -10.80; Mo 4.69 2.63 -10.82; O 1.42 -4.45 11.16; Mo 1.11 5.23 -10.87; Mo 5.63 0.06 -10.80; O 5.37 0.57 11.36; Mo 3.81 5.04 -10.94; O -3.80 -4.55 11.16; O 2.64 5.03 11.34; Mo -3.56 -5.15 -11.04; Mo -6.33 2.50 -10.83; O -6.16 0.14 11.38"}, "run_times": ["relaxations with the learned potential PET-MAD, which propose the guest's sites, 3 runs (128 to 203 atoms): 62 to 1,411 s each on 16 vCPUs (AMD EPYC).", "r²SCAN relaxation, 3 runs (128 to 129 atoms): 162 to 589 s each on 8 vCPUs (AMD EPYC).", "r²SCAN single point, with a search for lower electronic states, in the DFT code, 12 runs (128 to 204 atoms): 34 to 187 s each on one H200.", "PBEsol stresses of the perfect crystal, for its lattice, in the DFT code (1 atoms): 5 s on 16 vCPUs (AMD EPYC).", "PBEsol single point, with a search for lower electronic states, in the DFT code, 5 runs (128 to 204 atoms): 28 to 107 s each on one H200.", "RPBE stresses of the perfect crystal, for its lattice, in the DFT code (1 atoms): 4 s on 16 vCPUs (AMD EPYC).", "RPBE single point, with a search for lower electronic states, in the DFT code, 7 runs (128 to 204 atoms): 26 to 127 s each on one H200.", "r²SCAN relaxation, 22 runs (203 to 204 atoms): 14 to 121 s each on one H200.", "r²SCAN single point, with a search for lower electronic states, in the DFT code (203 atoms): 56 s on one H100.", "PBEsol single point, with a search for lower electronic states, in the DFT code, 2 runs (203 atoms): 31 to 116 s each on one H100."]}